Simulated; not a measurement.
{"formula": "InAl11O17", "space_group": "P6_3/mmc", "property": "electronic permittivity and Born charges", "method": {"name": "HSE06 perturbation theory, with the ions held, on the structure from r²SCAN", "program": "dft", "known_error": "In our tests of HSE06 on 19 crystals without moments, the electronic permittivity was typically 2% from the measured one, and at worst 35% too low."}, "notes": ["The indices and the reflectance, at normal incidence, hold well below the gap and above the vibrations, and the polarisability is by Clausius and Mossotti's relation. A single permittivity is a mean over directions, and the single index and the reflectance follow from the mean electronic permittivity. The principal indices are listed lowest first, and the birefringence is their spread.", "Tensors have x along a and y in the plane of a and b, and a Born tensor is that of the atom at its site's listed position, with a row for each direction of the field. An element's sites are numbered in the structure's order.", "The structure's stability wasn't tested in HSE06.", "The remaining notes are on the crystal's structure and ground state.", "The gap in r²SCAN is typically 20 to 30% too narrow, by our tests."], "structure": {"cell": {"a": 5.597, "c": 22.855}, "sites": [["In", "2c", "1/3", "2/3", 0.25], ["Al", "2a", 0, 0, 0], ["Al", "4f", "1/3", "2/3", 0.5247], ["Al", "4f", "1/3", "2/3", 0.6752], ["Al", "12k", 0.1673, 0.3346, 0.1053], ["O", "2d", "1/3", "2/3", 0.75], ["O", "4e", 0, 0, 0.1396], ["O", "4f", "1/3", "2/3", 0.0548], ["O", "12k", 0.157, 0.314, 0.5491], ["O", "12k", 0.4985, 0.997, 0.1436]], "relaxed_in": "r²SCAN", "starting_structure": "a calculated one from the Materials Project"}, "values": {"electronic_permittivity": 3.0, "refractive_index": 1.73, "principal_refractive_indices": [1.728, 1.728, 1.743], "birefringence": 0.016, "reflectance_below_the_gap": 0.072, "electronic_polarisability_Å3_per_formula_unit": 29.6, "electronic_permittivity_tensor": [[2.99, 0, 0], [0, 2.99, 0], [0, 0, 3.04]], "born_charges_e": [{"site": "In", "mean": 1.92, "tensor": [[1.4, 0, 0], [0, 1.4, 0], [0, 0, 2.94]]}, {"site": "Al1", "mean": 2.87, "tensor": [[2.8, 0, 0], [0, 2.8, 0], [0, 0, 3.0]]}, {"site": "Al2", "mean": 2.92, "tensor": [[2.91, 0, 0], [0, 2.91, 0], [0, 0, 2.96]]}, {"site": "Al3", "mean": 2.75, "tensor": [[2.71, 0, 0], [0, 2.71, 0], [0, 0, 2.84]]}, {"site": "Al4", "mean": 2.87, "tensor": [[2.84, 0, 0], [0, 3.1, 0.19], [0, 0.32, 2.66]]}, {"site": "O1", "mean": -1.97, "tensor": [[-1.68, 0, 0], [0, -1.68, 0], [0, 0, -2.55]]}, {"site": "O2", "mean": -1.79, "tensor": [[-1.96, 0, 0], [0, -1.96, 0], [0, 0, -1.46]]}, {"site": "O3", "mean": -2.01, "tensor": [[-1.87, 0, 0], [0, -1.87, 0], [0, 0, -2.27]]}, {"site": "O4", "mean": -2.0, "tensor": [[-1.86, 0, 0], [0, -2.2, 0.16], [0, 0.05, -1.93]]}, {"site": "O5", "mean": -1.96, "tensor": [[-1.77, 0, 0], [0, -2.14, -0.09], [0, -0.16, -1.98]]}]}, "ground_state": {"method": "r²SCAN", "program": "dft", "energy_above_hull_meV_per_atom": 38, "magnetic_order": "none"}, "run_times": {"this_property": ["HSE06 single point (58 atoms, 9 k-points): 27 s on 16 vCPUs (AMD EPYC).", "HSE06 DFPT permittivity and Born charges with their ground state (58 atoms, 9 k-points): 5.7 min on 32 vCPUs (AMD EPYC).", "Together these used 3.2 vCPU-hours."]}}